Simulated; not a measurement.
{"formula": "K3Y2AcSe6", "space_group": "C2/m", "property": "relaxed structure and formation energy", "method": {"name": "r²SCAN+rVV10", "program": "dft", "known_error": "On compounds with a large volume per atom in our tests, it missed measured formation enthalpies by 0.06 eV per atom and volumes by 1.7% on average."}, "notes": ["A learned potential took the relaxation's first steps, and DFT finished it. No distortion of lower symmetry was looked for, except any that an order of spins or orbitals brings, so the crystal may be unstable against one.", "The values with spin–orbit coupling rest on a further run, with no atom moved. All the others leave it out.", "The hull is built from a list of measured and predicted phases of these elements, in the same method. Most of those were relaxed by a learned potential and then loosely by DFT, which in a few left the potential's cell as it was.", "In our tests the cohesive energies of 22 transition metals missed by 0.4 eV per atom on average, and a compound carries its elements' errors in proportion.", "A label such as K1 counts that element's sites, in the structure's order.", "The formation energy is relative to bcc K, hcp Y (ferromagnetic in r²SCAN+rVV10, unlike the real metal; the moments lower that metal by about 40 meV per Y atom), fcc Ac and trigonal Se.", "Our list of phases has no other structure of this formula, so none was compared.", "Actinium has no stable isotope, so this crystal is radioactive.", "The gap in r²SCAN+rVV10 is typically 20 to 30% too narrow, by our tests.", "With spin–orbit coupling a gap in r²SCAN+rVV10 is usually too narrow, so it needn't be nearer the real one than the gap without."], "values": {"formation_energy_eV_per_atom": -2.057, "energy_above_hull_meV_per_atom": 15, "cohesive_energy_eV_per_atom": 4.68, "band_gap_eV": 2.48, "gap_is_direct": false, "least_direct_gap_eV": 2.81, "density_g_per_cm3": 4.54, "volume_Å3_per_atom": 30.39, "magnetic_order": "none", "formation_energy_with_spin_orbit_eV_per_atom": -2.056, "band_gap_with_spin_orbit_eV": 2.34, "least_direct_gap_with_spin_orbit_eV": 2.74, "dimensions_of_bonding": 3, "is_polar": false, "nearest_neighbours_Å": {"Y–Se": 2.9, "Ac–Se": 3.08, "K–Se": 3.21}, "neighbours": {"K1": "6 Se (2 at 3.21 and 4 at 3.36 Å) [KSe₆ octahedron, angles 79 to 101°]", "K2": "6 Se (2 at 3.23, 2 at 3.33 and 2 at 3.37 Å) [KSe₆ octahedron, angles 79 to 101°]", "Y": "6 Se at 2.90 Å [YSe₆ octahedron, angles 84 to 92°]", "Ac": "6 Se at 3.08 Å [AcSe₆ octahedron, angles 85 to 95°]", "Se1": "2 Y at 2.90 Å, 1 Ac at 3.08 Å and 3 K (1 at 3.21 and 2 at 3.33 Å)", "Se2": "2 Y at 2.90 Å, 1 Ac at 3.08 Å and 3 K (1 at 3.23, 1 at 3.36 and 1 at 3.37 Å)"}, "lowest_mixture_of_other_formulas": [{"formula": "KYSe2", "space_group": "R-3m", "share_of_atoms": 0.667, "formation_energy_eV_per_atom": -2.06, "structure_is_by_analogy": true}, {"formula": "KAcSe2", "space_group": "R-3m", "share_of_atoms": 0.333, "formation_energy_eV_per_atom": -2.096, "structure_is_by_analogy": true}], "energy_above_that_mixture_meV_per_atom": 15}, "structure": {"cell": {"a": 7.458, "b": 12.923, "c": 7.97, "beta": 108.29}, "sites": [["K", "2a", 0, 0, 0], ["K", "4g", 0, 0.3367, 0], ["Y", "4h", 0, 0.167, 0.5], ["Ac", "2d", 0, 0.5, 0.5], ["Se", "4i", 0.2186, 0, 0.7117], ["Se", "8j", 0.2472, 0.3238, 0.7121]], "relaxed_in": "r²SCAN+rVV10", "before_relaxation": {"source": "a calculated one from the Alexandria database", "space_group": "C2/m", "cell": {"a": 7.517, "b": 13.025, "c": 8.114, "beta": 108.08}, "sites": [["K", "2a", 0, 0, 0], ["K", "4g", 0, 0.3357, 0], ["Y", "4h", 0, 0.167, 0.5], ["Ac", "2d", 0, 0.5, 0.5], ["Se", "4i", 0.2181, 0, 0.7089], ["Se", "8j", 0.2458, 0.3242, 0.7089]]}}, "notes_on_the_results": {"notes": ["Through its 6 Se, Y shares edges with 3 Y and 3 Ac. Through its 6 Se, Ac shares edges with 6 Y. That count leaves out K.", "No moments survive from a start with parallel spins.", "The band gap is indirect, from Γ to the zone-boundary point k = (0, 1, 0). The least direct gap lies at the zone-boundary point k = (0.5, 0.5, −0.5). Here k is in the reciprocal axes of the conventional cell."]}, "run_times": {"relaxation_and_ground_state": ["The learned potential PET-MAD, first guess at the structure, which DFT may not use (12 atoms): 10 s on 4 vCPUs (Intel Xeon).", "r²SCAN+rVV10 single point, 2 runs (12 atoms, 3×3×3 k-mesh): 40 s and 51 s (spin-polarised) on 4 vCPUs.", "r²SCAN+rVV10 single point (12 atoms, 108 k-points): 9 s on 16 vCPUs (AMD EPYC).", "r²SCAN+rVV10 relaxation (12 atoms, 3×3×3 k-mesh, 5 steps): 57 s on 16 vCPUs (Intel Xeon).", "r²SCAN+rVV10 single point with band energies, 2 runs (12 atoms, 3×3×3 k-mesh): 18 s (bands at 47 k-points) and 27 s (bands at 69 k-points) on 16 vCPUs (Intel Xeon).", "r²SCAN+rVV10 single point with band energies (12 atoms, 3×3×3 k-mesh, bands at 23 k-points): 22 s on 4 vCPUs (AMD EPYC).", "r²SCAN+rVV10+SOC single point with band energies, 2 runs (12 atoms, 3×3×3 k-mesh): 2.0 min (bands at 10 k-points) and 8.6 min (with a search for the band edges over many further k-points) on 16 vCPUs.", "Together these used 3.4 vCPU-hours."]}}